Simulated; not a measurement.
{"formula": "Ti5Zn2Al", "space_group": "I4/mmm", "property": "relaxed structure and formation energy", "method": {"name": "r²SCAN", "program": "dft", "known_error": "On alloys and other crystals with few anions or none in our tests, it missed measured formation enthalpies by 0.05 eV per atom and volumes by 1.5% on average. Its competing phases and elements may have used any of our builds. Put on one zero, their energies agreed within 0.13 meV per atom in nine of ten, but about one magnetic run in fifty ended in another state."}, "notes": ["A learned potential took the relaxation's first steps, and DFT finished it. No distortion of lower symmetry was looked for, except any that an order of spins or orbitals brings, so the crystal may be unstable against one.", "The hull is built from a list of measured and predicted phases of these elements, in the same method. Most of those were relaxed by a learned potential and then loosely by DFT, which in a few left the potential's cell as it was.", "In our tests the cohesive energies of 22 transition metals missed by 0.4 eV per atom on average, and a compound carries its elements' errors in proportion.", "The states at the Fermi level are averaged over about 0.1 eV.", "A label such as Ti1 counts that element's sites, in the structure's order.", "The formation energy is relative to ω-Ti (lower in r²SCAN than its usual form), hcp Zn and fcc Al.", "Our list of phases has no other structure of this formula, so none was compared.", "r²SCAN can give a metal moments that are too large, or that the real one lacks, and can choose the wrong order."], "caution": "Some of these results are doubtful; see the notes after them.", "structure": {"cell": {"a": 4, "c": 16.051}, "sites": [["Ti", "2a", 0, 0, 0], ["Ti", "8g", 0, 0.5, 0.1286], ["Zn", "4e", 0, 0, 0.2502], ["Al", "2b", 0, 0, 0.5]], "relaxed_in": "r²SCAN", "before_relaxation": {"source": "a calculated one from the Alexandria database", "space_group": "I4/mmm", "cell": {"a": 4.003, "c": 16.055}, "sites": [["Ti", "2a", 0, 0, 0], ["Ti", "8g", 0, 0.5, 0.1267], ["Zn", "4e", 0, 0, 0.2501], ["Al", "2b", 0, 0, 0.5]]}}, "values": {"formation_energy_eV_per_atom": -0.267, "energy_above_hull_meV_per_atom": 13, "cohesive_energy_eV_per_atom": 4.01, "band_gap_eV": 0.0, "states_at_fermi_level_per_eV_per_atom": 0.63, "unenhanced_sommerfeld_coefficient_mJ_per_K2_per_mol_of_atoms": 1.49, "density_g_per_cm3": 5.13, "volume_Å3_per_atom": 16.05, "magnetic_order": "ferrimagnetic", "kind_of_order_is_decided_in_this_method": false, "net_moment_μB_per_formula_unit": 2.31, "dimensions_of_bonding": 3, "is_polar": false, "nearest_neighbours_Å": {"Ti–Zn": 2.79, "Ti–Al": 2.83}, "neighbours": {"Ti1": "4 Al at 2.83 Å and 8 Ti at 2.87 Å [cuboctahedron]", "Ti2": "4 Zn at 2.79 Å, 6 Ti (4 at 2.83 and 2 at 2.87 Å) and 2 Al at 2.87 Å [cuboctahedron]", "Zn": "8 Ti at 2.79 Å and 4 Zn at 2.83 Å [cuboctahedron]", "Al": "12 Ti (4 at 2.83 and 8 at 2.87 Å) [cuboctahedron]"}, "lowest_mixture_of_other_formulas": [{"formula": "Ti3Al", "space_group": "P6_3/mmc", "share_of_atoms": 0.5, "formation_energy_eV_per_atom": -0.296, "structure_is_from": "the Materials Project"}, {"formula": "TiZn", "space_group": "P4/mmm", "share_of_atoms": 0.5, "formation_energy_eV_per_atom": -0.263, "structure_is_by_analogy": true}], "energy_above_that_mixture_meV_per_atom": 13}, "notes_on_the_results": {"notes": ["The relaxed crystal is itself among the listed phases, one from Alexandria.", "The magnetic order is undecided, since the lowest states are too close to rank with confidence."]}, "run_times": {"relaxation_and_ground_state": ["The learned potential PET-MAD, first guess at the structure, which DFT may not use (8 atoms): 16 s on 4 vCPUs (AMD EPYC).", "r²SCAN single point (8 atoms, 64 k-points, spin-polarised): 8 s on 4 vCPUs (AMD EPYC 9R45).", "r²SCAN relaxation (8 atoms, 400 k-points, spin-polarised, 5 steps): 44 s on 4 vCPUs (AMD EPYC).", "r²SCAN relaxation (16 atoms, 392 k-points, spin-polarised, 4 steps): 24 s on 16 vCPUs (AMD EPYC).", "r²SCAN single point, 14 runs: from 7 s (8 atoms, 243 k-points, spin-polarised, light settings) to 2.5 min (16 atoms, 392 k-points, spin-polarised) on 4 vCPUs, summing to 6.4 min.", "r²SCAN single point, 6 runs (16 atoms, spin-polarised, light settings): from 3 s (196 k-points) to 28 s (200 k-points) on 16 vCPUs, summing to 67 s.", "r²SCAN single point with band energies (8 atoms, 784 k-points, bands at 157 k-points, spin-polarised): 46 s on 4 vCPUs (Intel Xeon 6975P-C).", "Together these used 58 vCPU-minutes."]}}